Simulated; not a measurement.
{"formula": "In4SbAs3", "space_group": "P-43m", "property": "core-level binding energy in X-ray photoemission", "of": {"line": "As 3d5/2"}, "method": {"name": "HSE06 without the valence electrons' spin–orbit coupling, with a core electron taken out of one atom in a supercell of 32 atoms, and the valence electrons relaxed (ΔSCF)", "program": "The DFT code for the core holes in HSE06, with its own PAW data, and the DFT code for the rest", "known_error": "In our tests without moments, this calculation in HSE06 put 15 measured lines of elements past Ti too low by 0.4 to 2.8 eV, so only differences between one element's crystals should be set against measurements. None of those tests took the electron out of a crystal that is treated as having no gap, as is done here."}, "notes": ["The energies are the calculation's own, with no measured line to set their scale. In the supercell, the DFT code's search for a lower state of the electrons was off. Satellites, vibrations and surfaces are left out."], "caution": "The crystal's structure or ground state is in some doubt; see the notes after the results.", "structure": {"cell": {"a": 6.195}, "sites": [["In", "4e", 0.2582, 0.2582, 0.2582], ["Sb", "1a", 0, 0, 0], ["As", "3c", 0, 0.5, 0.5]], "relaxed_in": "r²SCAN+rVV10", "starting_structure": "an ordered model of a disordered alloy, made by putting other elements into a structure from the Materials Project or the Crystallography Open Database and relaxing it with the learned potential PET-OMat"}, "values": {"binding_energy_from_the_fermi_level_eV": 39.95, "counted_from": "the Fermi level"}, "ground_state": {"method": "r²SCAN+rVV10", "program": "dft", "energy_above_hull_meV_per_atom": 18, "magnetic_order": "none"}, "notes_on_the_results": {"notes": ["The same calculation in plain r²SCAN gives 40.90 eV. Part of that difference is the core's own, and alike in all of the element's crystals.", "In rigid bands the hole's electron would lie 1.28 eV above the Fermi level on average, so it was taken out of the supercell. The charged supercell's potential is aligned by the far atoms, with no other correction for its images. The crystal may not screen that charge fully, which would leave the energy a little too low. We haven't tested the supercell's size in HSE06. In HSE06 its levels on this calculation's k-points leave a gap of 0.2 eV. The Fermi level's place within it is set by the smearing, so an energy that is counted from it is uncertain by up to that much.", "With the hole, the DFT code held the valence electrons' net moment at zero.", "The DFT code warns that the energy may depend on the supercell's size.", "The remaining notes are on the crystal's structure and ground state.", "The ground state's bands, in r²SCAN+rVV10, touch or overlap only slightly, and that functional can close a real gap."]}, "run_times": {"this_property": ["HSE06 single point (8 atoms, 108 k-points): 33 s on 16 vCPUs (AMD EPYC).", "r²SCAN+rVV10 single point (8 atoms, 108 k-points): 8 s on 4 vCPUs (AMD EPYC).", "r²SCAN single point (8 atoms, 108 k-points): 9 s on 4 vCPUs (AMD EPYC).", "HSE06 ΔSCF core-level binding energy from a ground state and a spin-polarised core-hole run (32 atoms, 3×3×3 k-mesh): 6.8 min on 16 vCPUs (Intel Xeon).", "r²SCAN ΔSCF core-level binding energy from a ground state and a spin-polarised core-hole run (32 atoms, 3×3×3 k-mesh): 2.9 min on 16 vCPUs (Intel Xeon).", "Together these used 2.7 vCPU-hours."]}}